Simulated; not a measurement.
{"formula": "Ca2NiCu", "space_group": "P2_1/m", "property": "orbital make-up of the electronic states", "method": {"name": "r²SCAN, with Löwdin's projections of the states", "program": "our DFT code", "known_error": "In our tests on 61 crystals, our DFT code and VASP agreed within 0.05 eV on a centre and 1 point on a share nine times in ten, but another choice of orbitals often changes a share by 10 to 60% of itself, and typically moves a centre by 0.1 eV, or by 0.3 for an early metal's d and 0.7 for a metal's p."}, "notes": ["Our DFT code projects the states on free atoms' orbitals, made orthogonal by Löwdin's method, and our own script averages over energy, so counts and shares are approximate.", "A shell's centre is the mean energy of the middle 80% of its filled states, over all its element's atoms, and its marks are the means around their 10% and 90% points. Its count includes its share of the bonds, so a formally empty shell has one too.", "Energies are from the Fermi level, and states are counted down to −12 eV. A shell may have gaps between its marks, so its centre is a mean and needn't be a level. Weight in a distant band can pull a mark far out, and the centre too.", "Densities of states are of both spins, and are converged to about 5%, except beside narrow peaks and in dips. Those at the Fermi level are averaged over about 0.1 eV, so beside a steep edge they take in its tail.", "The empty d shell of Ca is projected on for the shares, and not for the counts.", "The d shell of Ca is wide enough to take in part of the neighbours' states, so its weight at the Fermi level can be too high."], "caution": "Some of these results are doubtful; see the notes after them.", "structure": {"cell": {"a": 5.72, "b": 4.079, "c": 8.173, "beta": 109.43}, "sites": [["Ca", "2e", 0.2049, 0.25, 0.4244], ["Ca", "2e", 0.7185, 0.25, 0.934], ["Ni", "2e", 0.1714, 0.25, 0.7763], ["Cu", "2e", 0.6606, 0.25, 0.2796]], "relaxed_in": "r²SCAN", "starting_structure": "a calculated one from the Alexandria database"}, "values": {"filled_shells": {"Ni 3d": {"electrons_per_atom": 9.1, "centre_eV": -1.27, "lower_mark_eV": -2.3, "upper_mark_eV": -0.8}, "Cu 3d": {"electrons_per_atom": 9.8, "centre_eV": -3.08, "lower_mark_eV": -3.3, "upper_mark_eV": -2.3}}, "states_at_the_fermi_level_per_eV_per_atom": 0.42, "mean_states_per_eV_per_atom_in_ranges_from_the_fermi_level": {"−1.5 to 0 eV": 1.63, "−0.3 to 0 eV": 0.53, "0 to 0.3 eV": 0.36, "0 to 1.5 eV": 0.64}, "shares_at_the_fermi_level_percent": {"Ca 3d": 30, "Ni 3d": 22, "Cu 3d": 4, "the rest": 44}, "states_at_the_fermi_level_per_eV_per_atom_of_its_element": {"Ca 3d": 0.25, "Ni 3d": 0.38, "Cu 3d": 0.07}}, "ground_state": {"method": "r²SCAN", "program": "our DFT code", "energy_above_hull_meV_per_atom": 27, "magnetic_order": "none"}, "notes_on_the_results": {"notes": ["Within 1.5 eV of the Fermi level the density of states, per eV and atom and averaged over about 0.1 eV, is highest (4.31) at −1.20 eV. It stays above half of that from −1.48 to −0.98 eV. Within 1.5 eV of the Fermi level it is lowest (0.35) at +0.15 eV.", "The rest of the states lies in shells that aren't named, such as most elements' outer s, or in no orbital, as between the atoms. At the Fermi level it is so large that the named shells are a poor description. Most metals' empty p shells aren't projected on, so their neighbours' counts and shares take in part of that weight."]}, "run_times": {"this_property": ["Our DFT code, r²SCAN single point with density of states, 2 runs (8 atoms, 315 k-points, 1,728-point k-mesh for the density of states): 37 to 42 s each on 16 vCPUs (AMD EPYC).", "Of these, the runs added for the analysis of the shells (methods run: r²SCAN) used 9.9 vCPU-minutes.", "Of these, the runs added for the analysis of the Fermi level (methods run: r²SCAN) used 11 vCPU-minutes.", "A calculation may also rest on runs that weren't added for it."]}}